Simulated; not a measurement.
{"formula": "PbI2", "space_group": "R-3m", "property": "Seebeck coefficient against doping and temperature", "of": {"carriers": "holes"}, "method": {"name": "Boltzmann equation at a constant relaxation time, on HSE06's bands with spin–orbit coupling, as our own script fitted them to its levels and r²SCAN's", "program": "The DFT code and BoltzTraP2 26.3.1", "known_error": "In our only tests with gaps over 1 eV in r²SCAN, on three oxides and TiCoSb, whose gaps reach 2.2 eV, it fell short of all 14 measured coefficients, typically by a third."}, "notes": ["BoltzTraP2 interpolated the bands from 127 k-points that symmetry leaves distinct, and misses further points near the edges by about 1 meV.", "Each mass is that of one parabolic band with as many holes and the same conductivity or Seebeck coefficient.", "The values without an axis are for grains of all orientations side by side.", "While one sign of carrier conducts, the coefficient depends on how the relaxation time changes with energy, and not on its length. The second set of values has scattering in proportion to the density of states, which in doped crystals missed measurements by more, nearly always falling short, and sometimes had the wrong sign.", "Doping only moves the Fermi level in the static crystal's bands, which is crude at 10²¹ per cm³. Phonon drag and polarons are left out, and whether the crystal can be so doped or so heated isn't calculated.", "The remaining notes are on the crystal's structure and ground state.", "Without spin–orbit coupling, the gap in r²SCAN+rVV10 of a halide of Tl or Pb is typically about 10% too narrow.", "With spin–orbit coupling a gap in r²SCAN+rVV10 is usually too narrow, so it needn't be nearer the real one than the gap without."], "caution": "Some of these results are doubtful; see the notes after them.", "values": {"net_doping_per_cm3": [1e+18, 1e+19, 1e+20, 1e+21], "seebeck_coefficient_microvolt_per_K": {"300 K": [446, 254, 110, 103], "600 K": [615, 420, 254, 156], "900 K": [731, 534, 345, 188]}, "seebeck_coefficient_with_scattering_by_density_of_states_microvolt_per_K": {"300 K": [378, 189, 43, -18], "600 K": [487, 291, 113, 16], "900 K": [575, 378, 190, 61]}, "seebeck_coefficient_by_axis_microvolt_per_K": {"a": {"300 K": [447, 256, 113, 102], "600 K": [617, 422, 255, 153], "900 K": [729, 531, 343, 183]}, "c": {"300 K": [443, 252, 105, 106], "600 K": [611, 417, 252, 162], "900 K": [734, 537, 350, 196]}}, "conductivity_over_relaxation_time_1e18_per_ohm_m_s": {"300 K": [0.037, 0.37, 3.1, 22], "600 K": [0.029, 0.28, 2.6, 21], "900 K": [0.023, 0.22, 2.2, 19]}, "conductivity_over_relaxation_time_by_axis_1e18_per_ohm_m_s": {"a": {"300 K": [0.035, 0.34, 3.0, 22], "600 K": [0.028, 0.27, 2.5, 20], "900 K": [0.022, 0.22, 2.1, 18]}, "c": {"300 K": [0.042, 0.41, 3.4, 23], "600 K": [0.031, 0.31, 2.8, 22], "900 K": [0.024, 0.24, 2.3, 20]}}, "fermi_level_below_the_valence_band_top_eV": {"300 K": [-0.07, 0.0, 0.1, 0.24], "600 K": [-0.21, -0.09, 0.04, 0.21], "900 K": [-0.41, -0.23, -0.04, 0.17]}, "conductivity_mass_in_electron_masses": {"300 K": [0.75, 0.77, 0.9, 1.3], "600 K": [0.98, 0.99, 1.1, 1.4], "900 K": [1.2, 1.3, 1.3, 1.5]}, "seebeck_mass_in_electron_masses": {"300 K": [0.69, 0.7, 0.87, 3.7], "600 K": [1.3, 1.3, 1.6, 3.2], "900 K": [2.1, 2.1, 2.3, 2.9]}, "highest_power_factor_over_relaxation_time_1e10_W_per_m_K2_s": {"300 K": 24, "600 K": 50, "900 K": 66}, "doping_at_that_power_factor_per_cm3": {"300 K": 1e+21, "600 K": 1e+21, "900 K": 1e+21}, "seebeck_coefficient_at_that_power_factor_microvolt_per_K": {"300 K": 103, "600 K": 156, "900 K": 188}, "gap_of_these_bands_eV": 2.07}, "structure": {"cell": {"a": 4.561, "c": 21.282}, "sites": [["Pb", "3a", 0, 0, 0], ["I", "6c", 0, 0, 0.245]], "relaxed_in": "r²SCAN+rVV10", "starting_structure": "a measured one from the Crystallography Open Database"}, "ground_state": {"method": "r²SCAN+rVV10", "program": "dft", "energy_above_hull_meV_per_atom": 0, "magnetic_order": "none"}, "notes_on_the_results": {"notes": ["The bands are r²SCAN's, corrected by a fit to HSE06's own levels at 56 k-points. Near the edges the fit misses a point that is left out of it by about 1 meV, on average.", "The bands have a gap of 2.07 eV, against a gap of 1.77 eV in r²SCAN with spin–orbit coupling.", "Within 0.3 eV of their top, the valence bands have maxima at the zone-boundary point k = (0, 0, 1.5) (one valley) and at a point near k = (0.17, 0.17, 0) (6 valleys, 0.21 eV lower). Here k is in the reciprocal axes of the conventional cell. Valleys with a barrier of under 15 meV between them count as one.", "The highest power factor is sought among the dopings of 10¹⁷ to 10²¹ per cm³ that give the coefficient the carriers' own sign, and leave the Fermi level within 0.5 eV of the gap. At 300, 600 and 900 K it is still rising at one of those limits."]}, "run_times": {"this_property": ["r²SCAN single point, 2 runs (3 atoms): 7 s (108 k-points) and 9 s (320 k-points) on 4 vCPUs (Intel Xeon).", "r²SCAN single point with band energies, 2 runs (3 atoms, 108 k-points): 8 s (bands at 12 k-points) and 11 s (bands at 68 k-points) on 4 vCPUs (Intel Xeon).", "r²SCAN+SOC single point with band energies, 3 runs (3 atoms, 108 k-points): from 14 s (bands at 8 k-points) to 24 s (bands at 40 k-points) on 4 vCPUs (Intel Xeon), summing to 55 s.", "r²SCAN+SOC single point with band energies (3 atoms, 108 k-points, bands at 114 k-points): 12 s on 16 vCPUs (Intel Xeon).", "Gaussian-process model of a hybrid's correction to the bands, 3 runs: 2 s each on 4 vCPUs (AMD EPYC), summing to 6 s.", "HSE06+SOC single point with band energies, 2 runs (3 atoms, 49 k-points, light settings): 70 s (bands at 20 k-points) and 82 s (bands at 28 k-points) on 16 vCPUs (Intel Xeon).", "BoltzTraP2, band interpolation and Boltzmann transport (3 atoms, 5 bands, 127 irreducible k-points): 5 s on 4 vCPUs (AMD EPYC).", "BoltzTraP2, band interpolation and search for valleys (3 atoms, 5 bands, 127 irreducible k-points): 3 s on 4 vCPUs (AMD EPYC).", "Together these used 51 vCPU-minutes."]}}